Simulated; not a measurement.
{"formula": "Na5IO4Cl2", "space_group": "Amm2", "property": "relaxed structure and formation energy", "method": {"name": "r²SCAN", "program": "dft", "known_error": "On oxides and halides in our tests, it missed measured formation enthalpies by 0.07 eV per atom and volumes by 1% on average. Its competing phases and elements may have used any of our builds. Put on one zero, their energies agreed within 0.13 meV per atom in nine of ten, but about one magnetic run in fifty ended in another state."}, "notes": ["A learned potential took the relaxation's first steps, and DFT finished it. No distortion of lower symmetry was looked for, except any that an order of spins or orbitals brings, so the crystal may be unstable against one.", "The values with spin–orbit coupling rest on a further run, with no atom moved. All the others leave it out.", "The hull is built from a list of measured and predicted phases of these elements, in the same method. Most of those were relaxed by a learned potential and then loosely by DFT, which in a few left the potential's cell as it was.", "A label such as Na1 counts that element's sites, in the structure's order.", "The formation energy is relative to bcc Na, solid I₂, Cl₂ molecules and O₂ molecules.", "Our list of phases has no other structure of this formula, so none was compared.", "The gap in r²SCAN is typically 20 to 30% too narrow, by our tests."], "values": {"formation_energy_eV_per_atom": -1.51, "energy_above_hull_meV_per_atom": 94, "cohesive_energy_eV_per_atom": 3.23, "band_gap_eV": 3.72, "gap_is_direct": true, "least_direct_gap_eV": 3.72, "density_g_per_cm3": 2.7, "volume_Å3_per_atom": 19.34, "magnetic_order": "none", "formation_energy_with_spin_orbit_eV_per_atom": -1.504, "band_gap_with_spin_orbit_eV": 3.69, "least_direct_gap_with_spin_orbit_eV": 3.69, "dimensions_of_bonding": 3, "is_polar": true, "nearest_neighbours_Å": {"I–O": 1.85, "Na–O": 2.31, "Na–Cl": 2.69}, "neighbours": {"Na1": "2 O at 2.31 Å (116° apart) and 2 Cl at 2.76 Å [NaO₂Cl₂, with angles of 80, 114 and 116°]", "Na2": "3 O (1 at 2.33, 1 at 2.34 and 1 at 2.44 Å) and 2 Cl at 2.69 and 2.79 Å", "I": "4 O (2 at 1.85 and 2 at 1.95 Å)", "Cl": "5 Na (2 at 2.69, 1 at 2.76 and 2 at 2.79 Å)", "O1": "1 I at 1.85 Å and 3 Na (1 at 2.31 and 2 at 2.33 Å)", "O2": "1 I at 1.95 Å and 4 Na (2 at 2.34 and 2 at 2.44 Å)"}, "shortest_distances_of_other_pairs_Å": {"Na–Na": 3.02}, "lowest_mixture_of_other_formulas": [{"formula": "Na5IO6", "space_group": "C2/m", "share_of_atoms": 0.5, "formation_energy_eV_per_atom": -1.462, "structure_is_from": "the Materials Project"}, {"formula": "NaCl", "space_group": "Fm-3m", "share_of_atoms": 0.333, "formation_energy_eV_per_atom": -2.098, "structure_is_from": "the Materials Project"}, {"formula": "NaIO3", "space_group": "Pnma", "share_of_atoms": 0.139, "formation_energy_eV_per_atom": -0.956, "structure_is_from": "the Materials Project"}, {"formula": "NaI", "space_group": "Fm-3m", "share_of_atoms": 0.028, "formation_energy_eV_per_atom": -1.484, "structure_is_from": "the Materials Project"}], "energy_above_that_mixture_meV_per_atom": 94}, "structure": {"cell": {"a": 6.905, "b": 10.681, "c": 6.294}, "sites": [["Na", "2a", 0, 0, 0], ["Na", "8f", 0.2811, 0.198, 0.35], ["I", "2b", 0.5, 0, 0.0216], ["Cl", "4d", 0, 0.1661, 0.6639], ["O", "4c", 0.2834, 0, 0.1951], ["O", "4e", 0.5, 0.1824, 0.0472]], "relaxed_in": "r²SCAN", "before_relaxation": {"source": "a calculated one from the Alexandria database", "space_group": "Amm2", "cell": {"a": 7.003, "b": 10.835, "c": 6.409}, "sites": [["Na", "2a", 0, 0, 0], ["Na", "8f", 0.2799, 0.1989, 0.3504], ["I", "2b", 0.5, 0, 0.0261], ["Cl", "4d", 0, 0.1661, 0.6662], ["O", "4c", 0.2837, 0, 0.1984], ["O", "4e", 0.5, 0.1822, 0.0467]]}}, "notes_on_the_results": {"notes": ["Through its 2 Cl and 2 O, Na1 shares corners with 12 Na (Na–O/Cl–Na 91 to 128°) and 2 I. Through its 2 Cl and 3 O, Na2 shares edges with 4 Na and 1 I, and corners with 8 Na (Na–O/Cl–Na 91 to 141°) and 1 I. Through its 4 O, I shares edges with 4 Na, and corners with 6 Na.", "No moments survive from a start with parallel spins.", "The band gap is direct, at the zone-boundary point k = (0.5, 0, 0). Here k is in the reciprocal axes of the conventional cell."]}, "run_times": {"relaxation_and_ground_state": ["The learned potential PET-MAD, first guess at the structure, which DFT may not use (12 atoms): 12 s on 4 vCPUs (AMD EPYC).", "r²SCAN single point, 3 runs (12 atoms): from 14 s (36 k-points) to 26 s (180 k-points) on 4 vCPUs (Intel Xeon), summing to 64 s.", "r²SCAN relaxation (12 atoms, 48 k-points, 6 steps): 31 s on 4 vCPUs (Intel Xeon).", "r²SCAN single point with band energies, 3 runs (12 atoms, 48 k-points): from 19 s (bands at 24 k-points) to 23 s (bands at 70 k-points) on 4 vCPUs (Intel Xeon), summing to 61 s.", "r²SCAN+SOC single point with band energies (12 atoms, 36 k-points, bands at 10 k-points): 11 s on 16 vCPUs (Intel Xeon).", "Together these used 14 vCPU-minutes."]}}